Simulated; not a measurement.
{"formula": "Zn", "space_group": "P6_3/mmc", "property": "relaxed structure and ground state", "method": {"name": "r²SCAN", "program": "VASP 6.6.1", "in_general": "The crystal is relaxed with density functional theory in VASP, a plane-wave PAW code, using r²SCAN, a meta-GGA functional, with spin. DFT starts from a learned potential's guess (PET-MAD or PET-OMat) where that lies near the starting structure, and from the starting structure too where the guess goes far. A few collinear magnetic orders are tried wherever a moment survives, and the relaxation keeps the starting symmetry unless such an order lowers it. All this is at 0 K, for perfectly ordered crystals, without zero-point energy, spin–orbit coupling, a Hubbard U or long-range dispersion forces. VASP gives the energies, forces and stresses, and our own optimiser moves the atoms and the cell, with the stress corrected for the finite cutoff."}, "structure": {"cell": {"a": 2.602, "c": 4.954}, "sites": [["Zn", "2c", "1/3", "2/3", 0.25]], "relaxed_in": "r²SCAN", "starting_structure": "a measured one from the Crystallography Open Database", "before_relaxation": {"space_group": "P6_3/mmc", "cell": {"a": 2.665, "c": 4.947}, "sites": [["Zn", "2c", "1/3", "2/3", 0.25]]}}, "values": {"volume_Å3_per_atom": 14.52, "density_g_per_cm3": 7.48, "formation_energy_eV_per_atom": -0.004, "cohesive_energy_eV_per_atom": 1.46, "band_gap_eV": 0.0, "magnetic_order": "none"}, "measured": ["Measured at an unlisted temperature: a = 2.665 Å and c = 4.947 Å (Wyckoff, Crystal Structures, volume 1, 1963; COD 9008522). The relaxed volume is 4.5% smaller."], "notes_on_the_results": {"notes": ["Relaxed Zn: space group P6_3/mmc, 2 atoms in the primitive cell, 14.52 Å³ per atom, 7.48 g/cm³", "Neighbours: Zn has 12 Zn (6 at 2.60 and 6 at 2.90 Å) [anticuboctahedron].", "DFT ends in this structure both from the starting structure and from a learned potential's guess.", "Formation energy: −0.004 eV per atom, from hcp Zn (space group P6_3/mmc).", "Magnetism: no moments. No lower state came from starting with parallel spins.", "Band gap (r²SCAN): none, so it is a metal. The density of states at the Fermi level, averaged over about 0.1 eV, is 0.20 per eV per atom."]}, "run_times": {"this_calculation": ["VASP, r²SCAN single point, 6 runs (2 atoms, light settings): from 16 s (196 k-points, spin-polarised) to 35 s (1,764 k-points, spin-polarised) on 4 vCPUs (AMD EPYC), summing to 2.2 min.", "The learned potential PET-OMat, finite-difference Hessian to precondition DFT's relaxation, 7 runs (2 atoms): 8 to 10 s each on 4 vCPUs (AMD EPYC), summing to 65 s.", "VASP, r²SCAN relaxation, 5 runs (2 atoms): from 43 s (2,025 k-points, 2 steps) to 4.2 min (2,048 k-points, 10 steps) on 4 vCPUs (AMD EPYC), summing to 9.8 min.", "VASP, r²SCAN relaxation, 2 runs (2 atoms): 1.9 min (4,851 k-points, 4 steps) and 5.0 min (4,800 k-points, 9 steps) on 16 vCPUs (AMD EPYC).", "VASP, r²SCAN single point with band energies (2 atoms, 1,800 k-points, bands at 282 k-points): 43 s on 4 vCPUs (AMD EPYC).", "Together these used 2.8 vCPU-hours."]}}